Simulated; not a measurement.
{"formula": "IrGe", "space_group": "Pnma", "property": "electron–phonon coupling and superconductivity", "method": {"name": "Harmonic phonons and their coupling to the electrons by linear response in r²SCAN, without spin–orbit coupling, and then the isotropic Eliashberg equations, with an assumed μ* of 0.13, the conventional value (arXiv:cond-mat/9604124), which we take at the phonons' root mean square energy", "program": "dft", "known_error": "In our tests on 39 superconductors it gave 0.3 to 5.5 times the measured transition temperature, and typically 1.3 times, on 20 its λ was typically 1.5 times the value inferred from experiment, and a few metals that hardly superconduct, or don't, got transitions of up to 12 K."}, "notes": ["The mesh of phonons stands for a supercell 11 Å wide. The electrons' smearing of 0.4 eV, with which the phonons were calculated, can hide a weak charge-density wave. For the sums over the Fermi surface, the phonons and their coupling were interpolated onto a much denser mesh.", "Spin–orbit coupling is left out, which may matter with Ir.", "Our own script gets the gap at 0 K, which is Δ and not 2Δ, from the isotropic transition by Mitrović's fit, the coherence length from that gap, and the penetration depth from λ and the plasma energy, as means over directions for a crystal without defects."], "caution": "The crystal's structure or ground state is in some doubt; see the notes after the results.", "values": {"electron_phonon_coupling_lambda": 0.82, "lambda_by_the_element_that_moves": {"Ir": 0.57, "Ge": 0.25}, "three_lowest_branches_share_of_lambda_percent": 45, "most_strongly_coupled_share_of_the_zone_that_gives_half_of_lambda_percent": 32, "superconducting_temperature_K": 4.1, "superconducting_temperature_at_other_mu_star_K": {"0.10": 5.2, "0.16": 3.1}, "superconducting_temperature_anisotropic_K": 4.6, "superconducting_temperature_by_mcmillans_formula_K": 4.5, "superconducting_temperature_by_allen_and_dynes_formula_K": 4.7, "superconducting_gap_meV": 0.64, "gap_spread_percent": 64, "london_penetration_depth_nm": 52, "coherence_length_nm": 98, "sommerfeld_coefficient_with_phonon_enhancement_mJ_per_K2_per_mol_of_formula_units": 4.4, "states_of_both_spins_at_fermi_level_per_eV_per_atom": 0.52, "plasma_energy_eV": 5.1, "root_mean_square_fermi_speed_1e6_m_per_s": 0.55, "coupling_weighted_logarithmic_mean_phonon_energy_meV": 9.7, "coupling_weighted_root_mean_square_phonon_energy_meV": 14, "lambda_times_mean_square_phonon_energy_meV2": 160, "phonon_energy_below_which_half_of_lambda_lies_meV": 8.9, "highest_phonon_energy_meV": 33}, "measured": ["The measured superconducting critical temperature is 4.7 K (quoted by Panda et al., arXiv:1903.08581, 2019).", "The measured Sommerfeld coefficient is 3.53 mJ/K² per mole of formula units, below 6 K, from the heat capacity, on a polycrystal (Hirai et al., arXiv:1803.07238, 2018).", "A measured coefficient includes the enhancement of the electrons' mass by phonons and by spin fluctuations.", "Measured: Sommerfeld coefficient 1.76 mJ/(K² mol of atoms) (below 6 K, from the heat capacity, on a polycrystal).", "Measured: electron–phonon coupling constant 0.78 (polycrystal, by McMillan's formula, McMillan formula from measured Tc and calorimetric Debye temperature).", "Measured: superconducting temperature 4.7 K (B13, MnP type)."], "structure": {"cell": {"a": 5.569, "b": 3.577, "c": 6.278}, "sites": [["Ir", "4c", 0.0013, 0.25, 0.2094], ["Ge", "4c", 0.1935, 0.25, 0.5785]], "relaxed_in": "r²SCAN", "starting_structure": "a measured one from the Crystallography Open Database"}, "ground_state": {"method": "r²SCAN", "program": "dft", "energy_above_hull_meV_per_atom": 0, "magnetic_order": "none"}, "notes_on_the_results": {"notes": ["The anisotropic transition temperature is from equations that let the gap vary over the Fermi surface, and follow the density of states away from the Fermi level. At a quarter of that temperature, the middle 90% of the states at the Fermi level have gaps of 0.47 to 0.90 meV, a spread of 64% of their mean.", "With an eighth of the points on the mesh for the Fermi surface, λ comes out 1% higher, and the transition 0.1 K higher. The full mesh's density of states is within 3% of the converged one. The phonons' own mesh wasn't refined. At q = (0, 0, 0.5), q = (0, 0.5, 0.5), q = (0.5, 0, 0) and q = (0.5, 0.5, 0) in the reciprocal axes of the cell that is given, where a distortion would double the primitive cell, the phonons are merely interpolated, so an instability there could be missed.", "The remaining notes are on the crystal's structure and ground state.", "Learned potentials relaxed some other structures of this formula and put them higher, and DFT didn't calculate them, so one may still be lower."]}, "run_times": {"this_property": ["r²SCAN single point, 2 runs (8 atoms): 3 s (64 k-points) and 10 s (672 k-points) on 4 vCPUs (AMD EPYC 9R45).", "r²SCAN relaxation (8 atoms, 320 k-points, 6 steps): 12 s on 4 vCPUs (AMD EPYC 9R45).", "r²SCAN DFPT electron–phonon coupling with its ground state, Boltzmann resistivity and Eliashberg equations (8 atoms, 216 k-points, 8-point q-mesh, 4,096-point fine k- and q-mesh): 39 min on 60 vCPUs (Intel Xeon).", "Together these used 39 vCPU-hours."]}}